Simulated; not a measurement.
{"formula": "TiZnSb", "space_group": "P4/nmm", "property": "relaxed structure and formation energy", "method": {"name": "r²SCAN", "program": "dft", "known_error": "On compounds other than oxides and halides in our tests, it missed measured formation enthalpies by 0.06 eV per atom and volumes by 1.6% on average. Its competing phases and elements may have used any of our builds. Put on one zero, their energies agreed within 0.13 meV per atom in nine of ten, but about one magnetic run in fifty ended in another state."}, "notes": ["A learned potential took the relaxation's first steps, and DFT finished it. No distortion of lower symmetry was looked for, except any that an order of spins or orbitals brings, so the crystal may be unstable against one.", "The values with spin–orbit coupling rest on a further run, with no atom moved and the spins started along c. All the others leave it out.", "The hull is built from a list of measured and predicted phases of these elements, in the same method. Most of those were relaxed by a learned potential and then loosely by DFT, which in a few left the potential's cell as it was.", "In our tests the cohesive energies of 22 transition metals missed by 0.4 eV per atom on average, and a compound carries its elements' errors in proportion.", "The states at the Fermi level are averaged over about 0.1 eV.", "The formation energy is relative to ω-Ti (lower in r²SCAN than its usual form), hcp Zn and rhombohedral Sb.", "Our list of phases has no other structure of this formula, so none was compared."], "caution": "Some of these results are doubtful; see the notes after them.", "values": {"formation_energy_eV_per_atom": -0.408, "energy_above_hull_meV_per_atom": 0, "cohesive_energy_eV_per_atom": 3.31, "band_gap_eV": 0.0, "states_at_fermi_level_per_eV_per_atom": 0.4, "unenhanced_sommerfeld_coefficient_mJ_per_K2_per_mol_of_atoms": 0.94, "density_g_per_cm3": 6.82, "volume_Å3_per_atom": 19.08, "magnetic_order": "ferromagnetic", "kind_of_order_is_decided_in_this_method": false, "net_moment_μB_per_formula_unit": 0.33, "formation_energy_with_spin_orbit_eV_per_atom": -0.407, "band_gap_with_spin_orbit_eV": 0.0, "states_at_fermi_level_with_spin_orbit_per_eV_per_atom": 0.39, "dimensions_of_bonding": 3, "is_polar": false, "nearest_neighbours_Å": {"Zn–Sb": 2.72, "Ti–Zn": 2.82}, "neighbours": {"Ti": "4 Zn at 2.82 Å, 4 Sb at 2.87 Å and 4 Ti at 2.94 Å [cuboctahedron]", "Zn": "5 Sb (1 at 2.72 and 4 at 2.95 Å) and 4 Ti at 2.82 Å", "Sb": "5 Zn (1 at 2.72 and 4 at 2.95 Å) and 4 Ti at 2.87 Å"}, "shortest_distances_of_other_pairs_Å": {"Sb–Sb": 3.97}, "lowest_mixture_of_other_formulas": [{"formula": "TiSb", "space_group": "P6_3/mmc", "share_of_atoms": 0.626, "formation_energy_eV_per_atom": -0.567, "structure_is_from": "the Materials Project"}, {"formula": "TiZn16", "space_group": "Cmcm", "share_of_atoms": 0.343, "formation_energy_eV_per_atom": -0.068, "structure_is_from": "the Materials Project"}, {"formula": "ZnSb2", "space_group": "P2_1/c", "share_of_atoms": 0.03, "formation_energy_eV_per_atom": -0.097, "structure_is_by_analogy": true}], "energy_above_that_mixture_meV_per_atom": -27}, "structure": {"origin_choice": 2, "cell": {"a": 4.165, "c": 6.6}, "sites": [["Ti", "2a", 0.75, 0.25, 0], ["Zn", "2c", 0.25, 0.25, 0.2889], ["Sb", "2c", 0.25, 0.25, 0.7012]], "relaxed_in": "r²SCAN", "before_relaxation": {"source": "a guess, made by putting other elements into another crystal's structure, and relaxing or resizing it with learned potentials", "space_group": "P4/nmm", "origin_choice": 2, "cell": {"a": 4.177, "c": 6.59}, "sites": [["Ti", "2a", 0.75, 0.25, 0], ["Zn", "2c", 0.25, 0.25, 0.292], ["Sb", "2c", 0.25, 0.25, 0.7023]]}}, "notes_on_the_results": {"notes": ["The relaxed crystal is itself among the listed phases, one built by analogy with a form of MgTiSb.", "The magnetic order is undecided, since the lowest states are too close to rank with confidence. DFT often gives a metal weak moments that the real one lacks, so this one's may not be real."]}, "run_times": {"relaxation_and_ground_state": ["The learned potential PET-MAD, first guess at the structure, which DFT may not use (6 atoms): 12 s on 4 vCPUs (AMD EPYC).", "r²SCAN single point, 11 runs: from 7 s (6 atoms, 72 k-points, spin-polarised) to 19 s (12 atoms, 144 k-points, spin-polarised, light settings) on 4 vCPUs (AMD EPYC), summing to 2.4 min.", "r²SCAN single point, 4 runs (12 atoms, spin-polarised): from 7 s (150 k-points, light settings) to 21 s (360 k-points) on 16 vCPUs (AMD EPYC), summing to 54 s.", "r²SCAN relaxation, 4 runs (spin-polarised, 5 steps): from 6 s (6 atoms, 384 k-points) to 33 s (12 atoms, 360 k-points) on 16 vCPUs (AMD EPYC), summing to 73 s.", "r²SCAN single point with band energies (6 atoms, 720 k-points, bands at 186 k-points, spin-polarised): 9 s on 16 vCPUs (AMD EPYC).", "r²SCAN single point with density of states (6 atoms, 245 k-points, 1,960-point k-mesh for the density of states, spin-polarised): 9 s on 16 vCPUs (AMD EPYC).", "r²SCAN+SOC single point with density of states (6 atoms, 245 k-points, 1,960-point k-mesh for the density of states): 20 s on 16 vCPUs (AMD EPYC).", "Together these used 54 vCPU-minutes."]}}